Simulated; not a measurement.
{"formula": "NbV2Se2S4", "space_group": "P3m1", "property": "a calculation that gave no result", "of": {"calculation": "magnetocrystalline anisotropy", "settings": {"functional": "r2SCAN", "self-consistent": false}}, "method": {"name": "magnetocrystalline anisotropy, for the crystal as relaxed in r²SCAN+rVV10", "program": "dft"}, "notes": ["The remaining notes are on the crystal's structure and ground state.", "Without a U, r²SCAN+rVV10 can turn an insulating sulfide or selenide with moments into a metal, as r²SCAN did GaV₄S₈ in our tests, though most such metals had no gap in HSE06 either.", "r²SCAN+rVV10 can give a metal moments that are too large, or that the real one lacks, and can choose the wrong order."], "caution": "The crystal's structure or ground state is in some doubt; see the notes after the results.", "structure": {"cell": {"a": 3.285, "c": 19.127}, "sites": [["Nb", "1a", 0, 0, 0], ["V", "1a", 0, 0, 0.3572], ["V", "1b", "1/3", "2/3", 0.6706], ["Se", "1b", "1/3", "2/3", 0.0907], ["Se", "1b", "1/3", "2/3", 0.9094], ["S", "1a", 0, 0, 0.5946], ["S", "1a", 0, 0, 0.7466], ["S", "1b", "1/3", "2/3", 0.2812], ["S", "1b", "1/3", "2/3", 0.4334]], "relaxed_in": "r²SCAN+rVV10", "starting_structure": "a calculated one from the Alexandria database"}, "ground_state": {"method": "r²SCAN+rVV10", "program": "dft", "energy_above_hull_meV_per_atom": 115, "magnetic_order": "ferrimagnetic", "kind_of_order_is_decided_in_this_method": false}, "notes_on_the_results": {"notes": ["The anisotropy is not settled, since in r²SCAN the spins don't keep the calculated order.", "The remaining notes are on the crystal's structure and ground state.", "The magnetic order is undecided, since the lowest states are too close to rank with confidence."]}, "run_times": {"this_calculation": ["r²SCAN single point with force-theorem magnetic anisotropy (9 atoms, 242 k-points, spin-polarised): 1.7 min on 4 vCPUs (AMD EPYC)."]}}